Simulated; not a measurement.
{"formula": "Hf2Fe2Al", "space_group": "Cmmm", "property": "optical response and colour of a metal", "method": {"name": "r²SCAN", "program": "dft", "known_error": "In our tests on 21 metals, its reflectance near 633 nm missed the measured one by 4 percentage points in the median, but by 19 to 28 in copper, TiN and AuAl₂, and in an earlier test by 38 in VN."}, "notes": ["The spectrum is that of independent particles, without local fields or spin–orbit coupling. The free electrons' damping isn't calculated, but taken as 0.1 eV. The transitions between bands are smeared by 0.1 eV, and their lifetimes, which would smooth peaks and dips, are left out.", "A reflectance is a flat surface's at normal incidence, and the colour is that of its mirror reflection in daylight. They and ε are means over polarisations. The film is free-standing and has that mean ε, and the sunlight is AM1.5G. The sphere is far smaller than the wavelength, and a value for a range is a mean over photon energy.", "These are the figures of the magnetic order that is given, and can change much with that order. The plasma energy and colour can be far off if the moments are false.", "The lowest plasmon is taken as the first energy at which ε₁ rises through zero with an ε₂ under 2, or under 5 if that zero is sharp. The strongest peak of energy loss can lie far higher. Over 8 eV ε₁ often grazes zero, so the plasmon can be many eV wide, and another zero could have counted. Its energy hasn't been tested against measurement.", "The remaining notes are on the crystal's structure and ground state.", "r²SCAN puts the magnetic metals Cr, Fe and Co too low in energy beside many of their compounds, so one that has been made can seem unstable, most of all where that element is among its competing phases.", "r²SCAN can give a metal moments that are too large, or that the real one lacks, and can choose the wrong order."], "values": {"unscreened_plasma_energy_of_free_electrons_eV": 4.15, "least_unscreened_plasma_energy_over_polarisations_eV": 2.75, "polarisation_of_plasmon_and_onset": "along a", "lowest_plasmon_eV": 16.29, "interband_onset_eV": null, "reflectance_percent": {"450 nm": 54, "550 nm": 58, "633 nm": 56, "650 nm": 56}, "permittivity_at_633_nm": {"ε1": 3.9, "ε2": 26}, "interband_ε2": {"0.5 eV": 45, "0.75 eV": 37, "1 eV": 32, "1.25 eV": 29, "1.5 eV": 27, "2 eV": 25, "3 eV": 16, "5 eV": 8.7}, "colour_CIELAB": {"L*": 80, "a*": -3, "b*": 2, "C*": 4}, "sunlight_absorbed_by_an_opaque_piece_percent": 42, "daylight_through_a_10_nm_film_percent": 17, "width_of_hyperbolic_range_eV": 0.0, "absorption_of_a_small_sphere_in_water_um2_per_um3": {"400 to 700 nm": 13, "700 to 1350 nm": 4.5}, "mean_interband_ε2_from_800_to_2500_nm": 33}, "structure": {"cell": {"a": 3.59, "b": 13.595, "c": 3.391}, "sites": [["Hf", "4i", 0, 0.1263, 0], ["Fe", "4j", 0, 0.3041, 0.5], ["Al", "2c", 0.5, 0, 0.5]], "relaxed_in": "r²SCAN", "starting_structure": "a guess, made by putting other elements into a structure that a learned potential had relaxed, and scaling its cell"}, "ground_state": {"method": "r²SCAN", "program": "dft", "energy_above_hull_meV_per_atom": 190, "magnetic_order": "ferromagnetic"}, "notes_on_the_results": {"notes": ["The free electrons' plasma energy is 4.15 eV (5.0 along a, 2.7 along b and 4.3 along c). The plasmon is given for light polarised along a, where the crystal conducts best. That polarisation's ε₁ first rises through zero at 1.97 eV, but with an ε₂ of 23 that is too damped to count as a plasmon. The lowest zero that is sharp, or has little loss, is the plasmon at 16.29 eV.", "For light polarised along a, the ε₂ of the transitions between bands is already over 1 at 0.3 eV, the lowest energy that is looked at, so no onset is given. A clear window, in which it stays under 1 just above the plasmon, is looked for only where the plasmon lies under 5 eV.", "At 633 nm, by axis, ε is −0.13 + 23i along a, 6.8 + 27i along b and 5.0 + 26i along c.", "The absorption of a small sphere of it in water has no strong, clear peak between 0.5 and 5 eV, but rises to 59 μm² per μm³ by 5 eV. The sphere's plasmon needs ε₁ near −3.5 and a small ε₂.", "From 0.45 eV to 1.96 eV, ε₁ is negative for one polarisation and positive for another, and that is the widest of several such stretches. But to count as hyperbolic it has to be larger in size than ε₂ in both, and no such range is 0.05 eV wide. Within that stretch it comes nearest at 0.71 eV, where ε is −25 + 49i along a, 13 + 35i along b and −16 + 45i along c."]}, "run_times": {"this_property": ["r²SCAN single point with independent-particle optics (5 atoms, 1,188 k-points, 594-point k-mesh for the optics, 93 bands, k·p interpolation between the k-points, spin-polarised): 2.5 min on 4 vCPUs (AMD EPYC)."]}}